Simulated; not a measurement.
{"formula": "Ba2YOsO6", "space_group": "Fm-3m", "property": "magnetic ground state among collinear orders", "method": {"name": "r²SCAN", "program": "dft", "known_error": "On insulators without a U in our tests, it told rightly whether a magnet has a net moment or is an antiferromagnet in 124 of 135, missed measured ordered moments by 0.4 μB on average, and gave an order to 9 of 22 that really have none. Its competing phases and elements may have used one too. Put on one zero, their energies agreed within 0.13 meV per atom in nine of ten, but about one magnetic run in fifty ended in another state."}, "notes": ["The moments are spins alone, and a site's is that within a sphere whose radius is about 0.4 of its atom's shortest bond. That holds only a third to three quarters of a 4d or 5d ion's spin.", "The values with spin–orbit coupling rest on a further run, with no atom moved and the spins started along c. All the others leave it out.", "The magnetic orders were compared without spin–orbit coupling, which is strong on Os, and can change which is lowest."], "caution": "Some of these results are doubtful; see the notes after them.", "values": {"magnetic_order": "antiferromagnetic", "kind_of_order_is_decided_in_this_method": true, "net_moment_μB_per_formula_unit": 0.0, "site_moments_μB": {"Os": [1.34, -1.34], "O": [0.1, -0.1]}, "with_spin_orbit": {"sizes_of_spin_moments_μB": {"Os": 1.29}}, "without_it_on_the_same_k_points": {"sizes_of_spin_moments_μB": {"Os": 1.34}}, "list_of_orders": [{"order": "the ground state's order (spins opposed in 2/3 of the Os–Os pairs at 5.92 Å)", "energy_meV_per_magnetic_atom": -69}, {"order": "spins opposed in half of the Os–Os pairs at 5.92 Å", "energy_meV_per_magnetic_atom": -54}, {"order": "parallel spins", "energy_meV_per_magnetic_atom": 0}, {"order": "no moments", "energy_meV_per_magnetic_atom": 757}]}, "structure": {"cell": {"a": 8.372}, "sites": [["Ba", "8c", 0.25, 0.25, 0.25], ["Y", "4a", 0, 0, 0], ["Os", "4b", 0.5, 0.5, 0.5], ["O", "24e", 0.2653, 0, 0]], "relaxed_in": "r²SCAN", "starting_structure": "a calculated one from the Materials Project"}, "measured": ["The measured magnetic order is antiferromagnetic, in a type I face-centred cubic pattern, at 3.5 K, by neutron diffraction, on a powder (Kermarrec et al., arXiv:1410.0725, 2014).", "The measured ordered moment of its Os atoms is 1.65 μB, at 3.5 K, by neutron diffraction, on a powder (Kermarrec et al., arXiv:1410.0725, 2014).", "A real order can be non-collinear, or repeat over a longer distance than any of the few arrangements that are calculated.", "An ordered moment that is measured by neutrons includes the orbital part, and in an antiferromagnet is lowered by zero-point fluctuations of the spins, while a calculated one is the spin within a sphere."], "ground_state": {"method": "r²SCAN", "program": "dft", "energy_above_hull_meV_per_atom": 0}, "notes_on_the_results": {"notes": ["By their coarse meshes of k-points, the list's energies can be several meV off.", "Spins are opposed in 2/3 of the Os–Os pairs at 5.92 Å and in none at 8.37 Å. The spins form alternating (100) layers, 4.2 Å apart.", "This is the lowest state found from four collinear starts. The list's distances and energies, per Os, are from rougher runs with fewer k-points, on the structure relaxed from parallel spins. With the two compared states relaxed and with the full k-points, this state lies 69 meV per Os below parallel spins. In the list, the state at +757 is a metal.", "Without a U, the gap in r²SCAN of a compound with moments on an open d shell can be several times too narrow."]}}